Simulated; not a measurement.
{"formula": "CaSc2O4", "space_group": "Cmcm", "property": "point defect", "of": {"defect": "La on Ca's site"}, "method": {"name": "r²SCAN supercell at one k-point, searched from several starting structures in PBEsol, corrected for its size, and set against HSE06's band edges", "program": "VASP 6.6.1, with our DFT code for the band edges and the permittivity, and pydefect 0.10.1 for the correction"}, "notes": ["Charges from +1 to −1 were calculated, in a supercell of 98 atoms whose images lie 10.3 Å apart. There, at one mean-value k-point, away from Γ, VASP relaxed ten defect structures with PBEsol, and then, with r²SCAN, the best at each charge that the defect held. A relaxation stops, often at its first step in the second functional, once it is predicted to gain under 4 meV more in the first or 8 meV in the second, and that gain is counted. One that runs out of steps may have up to 50 meV left. The size correction (after Kumagai and Oba) uses a static permittivity of 18 to 23 by axis.", "The remaining notes are on the crystal's structure and ground state.", "The gap in r²SCAN is typically 20 to 30% too narrow, by our tests."], "caution": "Some of these results are doubtful; see the notes after them.", "structure": {"cell": {"a": 3.111, "b": 10.277, "c": 10.363}, "sites": [["Ca", "4c", 0, 0.1121, 0.25], ["Sc", "8f", 0, 0.3663, 0.0724], ["O", "4a", 0, 0, 0], ["O", "4c", 0, 0.4505, 0.25], ["O", "8f", 0, 0.2657, 0.61]], "relaxed_in": "r²SCAN", "starting_structure": "a calculated one from the Alexandria database"}, "values": {"host_band_gap_eV": 4.49, "stable_charges": [1, 0], "further_charges_may_be_stable": true, "transition_levels": [{"charges": "+1/0", "above_valence_band_eV": null, "below_conduction_band_eV": null}], "formation_energy_with_fermi_level_at_valence_band_top_eV": {"+1": -3.99, "0": null}, "formation_energy_with_fermi_level_in_mid_gap_eV": -1.75, "growth_for_these_energies": {"favours_the_defect": "most", "chemical_potentials_from_elements_at_0_K_eV": {"La": 0.0, "Ca": -0.1}, "in_equilibrium_with": ["elemental La", "solid Sc₂O₃ from the Materials Project", "solid LaScO₃ from the Materials Project"]}, "unpaired_electrons": {"+1": 0, "0": 1}}, "ground_state": {"method": "r²SCAN", "program": "our DFT code", "energy_above_hull_meV_per_atom": 16, "magnetic_order": "none"}, "notes_on_the_results": {"notes": ["Aligned by the mean electrostatic potential, HSE06's valence-band top lies 0.70 eV below r²SCAN's, and its conduction-band bottom 0.46 eV above r²SCAN's, whose gap is 3.32 eV with the supercell's settings. Unless it is said below, a deep level stays put while those edges move, so its depth changes by that edge's shift.", "It isn't known whether the defect can turn negative.", "At a charge of +1, it has 8 O at 2.34 to 2.78 Å, where Ca had 8 O at 2.28 to 2.84 Å. At a charge of 0 the defect has the localised electron. 34% of its orbital is on one Sc, with 32% in all on three more Sc nearby. The first Sc's 6 bonds to O, of 2.04 to 2.16 Å, lengthen by between 0.02 and 0.10 Å.", "The following capture's numbers are only for information, and aren't settled, since the energy of one of its two charges isn't. At a charge of 0 the defect can capture a hole from the valence-band top, which frees 4.31 eV. The atoms then move, by 1.4 amu^½ Å in mass-weighted distance, and give 0.87 eV to phonons, so the emission peaks at 3.43 eV. Of that relaxation, 0.33 eV is the correction for the cell's size, mostly for the ions' polarisation beyond it. The motion and its forces are only those within the cell. By the forces that set off that motion, the phonons' mean energy is 68 meV, and so the Huang–Rhys factor is 13. That makes the band 0.57 eV wide at half its height in the cold, and 0.62 eV at 300 K. The two states' parabolas cross 3.4 eV up, which is the classical barrier to capture without light. Any error in HSE06's gap passes into these energies.", "Where La has a partly filled d or f shell, its levels are less sure, since r²SCAN misplaces such a shell. At a charge of −1 the extra electrons spread widely from each of the search's usual starting structures that settled in PBEsol, whose conduction band lies too low. So four distorted starting structures were relaxed again at a k-point where that band lies 0.37 eV higher. None gave a settled structure with those electrons localised in the gap. A DX centre isn't ruled out.", "At a charge of 0 the electron is loosely trapped. In our tests such ones came out up to 1.1 eV deeper than in HSE06, so that charge's energy and levels aren't settled.", "These numbers aren't settled, and are only for information. With the Fermi level at the valence-band top, the formation energy came out at 0.32 eV at a charge of 0. A localised carrier's energy is from an orbital of the distorted cell without it, and moves with its band edge from r²SCAN to HSE06. Counted from the valence-band top, the runs put the level (+1/0) at 4.31 eV.", "O₂ is taken as no richer than at 1000 K and 1 bar, and all else is at 0 K. With the Fermi level less than 3.99 eV above the valence-band top its energy is below zero, so it would form until it had pushed the Fermi level back.", "Only the nearest neighbours are listed, so longer bonds may be left out. HSE06 often makes so wide a gap too narrow, by a few tenths of an eV or, in the widest, by over 2 eV, so levels may lie further from one edge or both than is given, and one just inside the true gap may be missed. The edges' error also passes into the formation energies of charged states, and of those with a shallow or localised carrier.", "The remaining notes are on the crystal's structure and ground state.", "The crystal lies 16 meV per atom above another structure of this formula, a measured one (COD 1528585) in space group Pnma."], "on_the_method": {"known_error": "Twenty donors' levels were 0.15 eV from measured ones on average, but the seven deeper than 0.1 eV were 0.4 off and the worst 1.4; formation energies were 0.5 eV off for Schottky and Frenkel pairs, nearly all in halides, and a like calculation of neutral oxygen vacancies was 0.8 eV off."}}, "run_times": {"this_property": ["Our DFT code, r²SCAN single point (14 atoms, 80 k-points): 13 s on 4 vCPUs (AMD EPYC).", "Our DFT code, HSE06 single point (14 atoms, 48 k-points): 42 s on 16 vCPUs (AMD EPYC).", "Our DFT code, r²SCAN single point with band energies (14 atoms, 108 k-points, bands at 4 k-points): 12 s on 4 vCPUs (AMD EPYC).", "Our DFT code, r²SCAN DFPT Γ-point phonons, permittivity and Born charges with their ground state (14 atoms, 80 k-points, further k-points of its own for the field's response): 26 s on 16 vCPUs (AMD EPYC).", "pydefect, finite-size charge corrections, 14 runs: 2 to 3 s each on 4 vCPUs (AMD EPYC), summing to 38 s.", "Its runs, timed or not, include those on the perfect crystal, and any on an element, but not those behind its hull of competing phases."]}}